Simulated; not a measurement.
{"formula": "NaTiI4", "space_group": "P2/m", "property": "band gap", "method": {"name": "HSE06, without phonons or spin–orbit coupling, but for the values that name the coupling", "program": "dft", "known_error": "In our tests on 44 magnetic insulators of 3d metals, HSE06 missed the measured gap, mostly an edge of absorption, by 0.7 eV on average, and was usually too wide."}, "notes": ["The least direct gap is taken within one spin.", "HSE06's band edges were sought on its k-mesh, at points where the ground state's bands lie at or near their edges, and where its own levels pointed to a narrower gap. So a place that symmetry doesn't fix is usually taken from those bands, and is only rough.", "HSE06 can hold up moments and open a false gap in a compound that is really a metal, as many with one d electron or a mixed valence are.", "That is with the moments along c, and is only an estimate, since a magnet's band edges may be other states in the two methods.", "Coordinates of k are in the reciprocal axes of the conventional cell.", "The remaining notes are on the crystal's structure and ground state.", "r²SCAN+U+rVV10 can choose the wrong magnetic order, or give one to a crystal that really has none.", "A U can give moments to a compound with one d electron that really has none, as it does the metal SrVO₃, and VO₂, whose ions really pair."], "caution": "The crystal's structure or ground state is in some doubt; see the notes after the results.", "values": {"band_gap_eV": 2.41, "gap_type": "indirect", "valence_top_at": "Γ", "conduction_bottom_at": "zone-boundary point k = (0, 0.5, 0.5)", "least_direct_gap_eV": 2.58, "least_direct_gap_at": "near k = (0.36, 0.24, −0.27)", "band_gap_with_spin_orbit_eV": 2.1, "sizes_of_the_largest_moments_within_atomic_spheres_μB": {"Ti": 0.95}}, "structure": {"cell": {"a": 7.56, "b": 4.207, "c": 6.747, "beta": 91.91}, "sites": [["Na", "1a", 0, 0, 0], ["Ti", "1e", 0.5, 0.5, 0], ["I", "2m", 0.3568, 0, 0.2391], ["I", "2n", 0.1999, 0.5, 0.7478]], "relaxed_in": "r²SCAN+U+rVV10 (U = 1.4 eV on Ti)", "starting_structure": "a calculated one from the Alexandria database"}, "ground_state": {"method": "r²SCAN+U+rVV10", "program": "dft", "energy_above_hull_meV_per_atom": 20, "band_gap_eV": 1.74, "band_gap_with_spin_orbit_eV": 1.44, "magnetic_order": "ferromagnetic", "kind_of_order_is_decided_in_this_method": false}, "notes_on_the_results": {"notes": ["Both edges belong to the majority spin.", "The gap with spin–orbit coupling is HSE06's, less the 0.31 eV that the coupling takes from the gap in r²SCAN+U+rVV10 on this structure.", "The remaining notes are on the crystal's structure and ground state.", "The crystal's relaxation moved far from the starting structure.", "The magnetic order is undecided, since the lowest states are too close to rank with confidence."]}, "run_times": {"this_property": ["HSE06 single point with band energies (6 atoms, 45 k-points, bands at 13 k-points, spin-polarised): 45 s on 16 vCPUs (Intel Xeon)."]}}